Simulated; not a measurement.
{"material": "AlN with Gd on 16.7% of the cation sites, as a (0001) film at +2% biaxial strain", "series": ["AlN with 8 X on cation sites, in a cell of 48 formula units, as a film at +2% strain: the element X changes", "AlN with n Gd on cation sites, in a cell of 48 formula units, as a film at +2% strain: the number n changes", "AlN with 8 Gd on cation sites, in a cell of 48 formula units, as a film: the strain changes"], "method": "Plane-wave PAW DFT in our DFT code, with static nuclei, in a neutral periodic cell of 48 formula units, Al40Gd8N48. Structures were searched with the learned potential PET-MAD, which also proposed the steps, and relaxed on r²SCAN+rVV10's forces at the k-point (¼, ¼, ¼). Values in r²SCAN, PBEsol and LDA are each relaxed again in that functional, on its own lattice, and HSE06's are single points on the r²SCAN+rVV10 structures. Energies, gaps and charges are taken on four k-points that include Γ, after a search for lower electronic states, which also tries spin in the main method, and in the others if the gap is narrow. A gap is between the last filled and the first empty level there, a defect's included. The smooth cutoff is centred at 570 eV, or 510 eV in HSE06. The film is a bulk cell with no surfaces, whose plane is held at this strain from the same composition's stress-free wurtzite phase (positive is tensile). Its height is free. The cations are in one fixed quasi-random arrangement. The 4f shell of Gd is held in the core. Coordinations are Hoppe's effective ones, with their weighted bond lengths. The dopants' and vacancies' sites aren't searched again in the reversed state, so it can differ in energy. Uniform reversal is a climbing elastic band on which the columns of atoms along c are held in step. The atoms are otherwise free. A barrier is its top over the starting state. That top wasn't tested for a second unstable direction, so a lower way may lie beside it. The polarisation is half the charge that a reversal moves along c, by Berry phases. Those phases, and the images' and the reversed state's energies, are at (¼, ¼, ¼). The steepest slope is the field along c at which the band's own path would run downhill throughout. Nothing is relaxed in a field, so it only estimates the intrinsic coercive field. Real films switch by nuclei and moving walls, at lower fields. The free path holds no atoms, and its barrier depends on the cell's size. It was searched with PET-MAD, on which its way between the saddles rests. The other methods have only the saddle that is highest in the main one.", "known_errors": ["The checks against measurements give mean differences, for r²SCAN+rVV10 unless another method is named. Our marks were set beforehand. A value's is in brackets, and changes between compositions or stresses have to be within 50% of their size, with 80% going the right way.", "The polarisation, against the remanent one of AlScN, AlBN, AlYN, AlGdN, GaScN and ZnMgO films: 7% off on 15 values (mark 10%); the changes are 37% off; 6 of 6 go the right way. This met our marks.", "The steepest slope of a uniform reversal's energy against its polarisation, in stress-free cells, against alloy films' coercive fields: 4.0 times as large on 9 values (mark 50%). This missed our marks. In clamped AlScN it's 6 times. Films switch by nuclei and moving walls.", "That slope's relative changes, against those of coercive fields: the changes are 39% off; 12 of 14 go the right way. This met our marks.", "Barriers have no measured values. Other dopants weren't checked, nor the effects of vacancies.", "VASP's r²SCAN+rVV10 differs by 1% on 6 barriers (of 228 meV per formula unit on average).", "In undoped crystals, on 24 barriers (of 409 meV per formula unit on average), the differences from the RPA are 3% for r²SCAN+rVV10, 4% for r²SCAN, 8% for PBEsol, 4% for LDA and 2% for HSE06.", "The free path is searched twice, the second time harder, and the lower sound one is kept. ", "Our DFT code warns that the Berry phases' mesh is coarse, but 2×2×4 k-points changed 7 polarisations by 0.2% at most.", "Another quasi-random arrangement of the dopants changed 12 uniform barriers by 4% on average, and 19 meV per formula unit at most."], "starting_state": {"r²SCAN+rVV10": {"a_A": 3.292, "c_A": 5.027, "c_over_a": 1.527, "mean_u": 0.3923, "least_and_most_buckling_of_a_column_A": [0.13, 0.66], "volume_per_cation_site_A3": 23.59, "by_element": {"Al": {"coordination": 3.9, "bond_A": 1.926, "bader_charge_e": 2.48}, "Gd": {"coordination": 4.1, "bond_A": 2.261, "bader_charge_e": 1.89}, "N": {"coordination": 3.6, "bond_A": 1.942, "bader_charge_e": -2.38}}, "mean_stress_in_the_plane_GPa": 6.8}, "gap_eV": {"r²SCAN+rVV10": 3.58, "HSE06": 4.31}}, "uniform_reversal": {"by the layered hexagonal structure": {"motion": "Each buckled layer flattens, and buckles the other way.", "barrier_meV_per_formula_unit": {"r²SCAN+rVV10": 311.0, "r²SCAN": 315.3, "PBEsol": 268.0, "LDA": 274.4, "HSE06": 308.8}, "polarisation_uC_per_cm2": {"r²SCAN+rVV10": 111.5, "r²SCAN": 111.5, "PBEsol": 109.7, "LDA": 111.2}, "steepest_slope_as_a_field_there_and_back_MV_per_cm": {"r²SCAN+rVV10": [27.4, 26.9], "r²SCAN": [27.6, 27.2], "PBEsol": [24.1, 23.7], "LDA": [25.1, 24.7]}, "reversed_state's_energy_meV_per_formula_unit": {"r²SCAN+rVV10": 5.0, "r²SCAN": 4.8, "PBEsol": 4.3, "LDA": 4.6}, "r²SCAN+rVV10": {"anions'_mean_travel_against_the_cations_A": 1.083, "effective_charge_of_an_anion_over_that_travel_e": -3.03, "images": {"charge_switched_uC_per_cm2": [0.0, 6.7, 18.0, 35.6, 58.5, 84.4, 111.6, 138.4, 164.1, 187.0, 204.7, 216.2, 222.9], "energy_meV_per_formula_unit": [0.0, 13.8, 56.0, 125.9, 212.0, 283.5, 310.9, 284.7, 215.7, 131.2, 61.8, 19.1, 5.0], "largest_force_left_eV_per_A": 0.03}}, "top": {"r²SCAN+rVV10": {"a_A": 3.292, "c_A": 4.615, "c_over_a": 1.402, "mean_u": 0.5001, "least_and_most_buckling_of_a_column_A": [-0.02, 0.01], "volume_per_cation_site_A3": 21.66, "by_element": {"Al": {"coordination": 3.6, "bond_A": 1.88, "bader_charge_e": 2.5}, "Gd": {"coordination": 4.5, "bond_A": 2.22, "bader_charge_e": 1.85}, "N": {"coordination": 3.3, "bond_A": 1.895, "bader_charge_e": -2.4}}, "mean_stress_in_the_plane_GPa": -13.8}, "gap_eV": {"r²SCAN+rVV10": 2.25, "HSE06": 2.94}}}}, "lowest_free_path_found": {"search": "PET-MAD relaxed 10 paths, towards 1 reversed state. The one that was kept, by its r²SCAN+rVV10 top, began as the route by the layered hexagonal structure, taken by single columns. It has 19 high summits in PET-MAD, of which r²SCAN+rVV10 refined 3.", "barrier_meV_per_formula_unit": {"r²SCAN+rVV10": 59.6, "r²SCAN": 57.0, "PBEsol": 56.9, "LDA": 59.2, "HSE06": 56.6}, "r²SCAN+rVV10": {"barrier_eV_per_cell": 2.86, "barrier_over_the_lowest_uniform_one": 0.19, "columns_at_the_top": {"under a fifth of the way": 12, "on their way": 1, "over four fifths of the way": 11}}, "top": {"r²SCAN+rVV10": {"a_A": 3.292, "c_A": 5.073, "c_over_a": 1.541, "mean_u": 0.4877, "least_and_most_buckling_of_a_column_A": [-0.66, 0.68], "volume_per_cation_site_A3": 23.81, "by_element": {"Al": {"coordination": 3.9, "bond_A": 1.92, "bader_charge_e": 2.48}, "Gd": {"coordination": 4.1, "bond_A": 2.26, "bader_charge_e": 1.89}, "N": {"coordination": 3.6, "bond_A": 1.934, "bader_charge_e": -2.39}}, "mean_stress_in_the_plane_GPa": 5.8}, "gap_eV": {"r²SCAN+rVV10": 3.26, "HSE06": 3.97}}}, "changes": {"from": "AlN with Gd on 16.7% of the cation sites, as a (0001) film at 0% biaxial strain", "the barrier to uniform reversal by the layered hexagonal structure, in meV per formula unit": {"r²SCAN+rVV10": -118.8, "r²SCAN": -114.7, "PBEsol": -119.1, "LDA": -124.8, "HSE06": -116.1, "methods_agree_on_the_sign": "yes"}, "the barrier on the lowest free path found, in meV per formula unit": {"r²SCAN+rVV10": -4.7, "r²SCAN": -3.3, "PBEsol": -6.2, "LDA": -7.1, "HSE06": -3.5, "methods_agree_on_the_sign": "yes"}, "the polarisation that reverses by the layered hexagonal structure, in μC/cm²": {"r²SCAN+rVV10": -9.8, "r²SCAN": -9.6, "PBEsol": -10.5, "LDA": -10.8, "methods_agree_on_the_sign": "yes"}}, "r²SCAN+rVV10_structure_at_the_top_by_the_layered_hexagonal_structure": {"cell_A": [[9.876, 0.0, 0.0], [0.0, 11.404, 0.0], [0.0, 0.0, 9.229]], "fractional_positions": {"Al": "0.9981 0.0034 0.9679; 0.1574 0.2439 0.9694; 0.9967 0.1621 0.2213; 0.1646 0.4076 0.1971; 0.9937 0.0014 0.4797; 0.1532 0.2485 0.4750; 0.9942 0.1657 0.7254; 0.1568 0.4032 0.7433; 0.0044 0.5030 0.9522; 0.1554 0.7592 0.9702; 0.0068 0.6757 0.2149; 0.1606 0.9284 0.2017; 0.9976 0.5041 0.4977; 0.1544 0.7563 0.4746; 0.9956 0.6698 0.7331; 0.1564 0.9253 0.7431; 0.3292 0.0023 0.9713; 0.5029 0.2465 0.9882; 0.3258 0.1734 0.2034; 0.5055 0.4002 0.2135; 0.5044 0.2446 0.4559; 0.3275 0.1639 0.7423; 0.3334 0.4874 0.9723; 0.4981 0.7515 0.9605; 0.4960 0.9301 0.2248; 0.5039 0.7559 0.4871; 0.5029 0.9237 0.7221; 0.8335 0.2549 0.9623; 0.6715 0.1609 0.2411; 0.6735 0.9967 0.4761; 0.8354 0.2502 0.4856; 0.6699 0.1597 0.7050; 0.8399 0.4194 0.7248; 0.6721 0.5017 0.9663; 0.8394 0.7482 0.9630; 0.8435 0.9194 0.2392; 0.6750 0.5017 0.4793; 0.8401 0.7503 0.4875; 0.6759 0.6737 0.7248; 0.8390 0.9158 0.7106", "Gd": "0.3248 0.0086 0.4745; 0.5140 0.3989 0.7259; 0.3220 0.6612 0.2187; 0.3247 0.4806 0.4652; 0.3252 0.6687 0.7246; 0.6733 0.0003 0.9738; 0.8516 0.4172 0.2256; 0.6679 0.6758 0.2239", "N": "0.9994 0.0054 0.2220; 0.1543 0.2456 0.2039; 0.9975 0.1625 0.4836; 0.1303 0.4012 0.4753; 0.9947 0.0047 0.7257; 0.1608 0.2407 0.7406; 0.9894 0.1662 0.9635; 0.1612 0.4102 0.9659; 0.0399 0.5219 0.2196; 0.1486 0.7718 0.1968; 0.0029 0.6647 0.4878; 0.1402 0.9107 0.4734; 0.0045 0.5016 0.7306; 0.1407 0.7677 0.7479; 0.9966 0.6638 0.9605; 0.1634 0.9283 0.9720; 0.3289 0.0089 0.2116; 0.5030 0.2358 0.2208; 0.3269 0.2025 0.4661; 0.5316 0.4029 0.4617; 0.3259 0.9999 0.7345; 0.4992 0.2118 0.7216; 0.3321 0.1699 0.9790; 0.5043 0.4111 0.9772; 0.3358 0.4615 0.2066; 0.4897 0.7766 0.2230; 0.3269 0.6875 0.4754; 0.5166 0.9148 0.4843; 0.3163 0.4774 0.7310; 0.5201 0.7618 0.7247; 0.3333 0.6595 0.9719; 0.4789 0.9108 0.9627; 0.6702 0.9970 0.2366; 0.8346 0.2303 0.2363; 0.6695 0.1624 0.4727; 0.8360 0.4204 0.4888; 0.6761 0.9982 0.7134; 0.8296 0.2526 0.7112; 0.6710 0.1888 0.9734; 0.8423 0.4176 0.9615; 0.6534 0.4889 0.2072; 0.8585 0.7618 0.2386; 0.6678 0.6658 0.4858; 0.8356 0.9163 0.4774; 0.6917 0.5145 0.7383; 0.8368 0.7539 0.7118; 0.6698 0.6731 0.9626; 0.8591 0.9028 0.9726"}}, "run_times": ["one route's r²SCAN+rVV10 relaxations and elastic bands in our DFT code, with starts and steps from PET-MAD (96 atoms): 1,646 s on 8 vCPUs (Intel Xeon).", "a search for paths with PET-MAD, and its r²SCAN+rVV10 saddles in our DFT code, 2 runs (96 atoms): 2,740 to 10,126 s each on 16 vCPUs (AMD EPYC, Intel Xeon).", "r²SCAN+rVV10 single points in our DFT code, with a search for lower electronic states and Bader charges (96 atoms): 572 s on 8 vCPUs (Intel Xeon).", "the phases, bands and saddle relaxed again in r²SCAN, in our DFT code, with steps from PET-MAD (96 atoms): 657 s on 8 vCPUs (Intel Xeon).", "r²SCAN single points in our DFT code, with a search for lower electronic states (96 atoms): 519 s on 8 vCPUs (Intel Xeon).", "the phases, bands and saddle relaxed again in PBEsol, in our DFT code, with steps from PET-MAD (96 atoms): 657 s on 8 vCPUs (Intel Xeon).", "PBEsol single points in our DFT code, with a search for lower electronic states (96 atoms): 314 s on 8 vCPUs (Intel Xeon).", "the phases, bands and saddle relaxed again in LDA, in our DFT code, with steps from PET-MAD (96 atoms): 1,172 s on 8 vCPUs (Intel Xeon).", "LDA single points in our DFT code, with a search for lower electronic states (96 atoms): 126 s on 8 vCPUs (Intel Xeon).", "HSE06 single points in our DFT code, with a search for lower electronic states (96 atoms): 24 s on one H100.", "r²SCAN+rVV10 single points in our DFT code, with a search for lower electronic states and Berry phases (96 atoms): 467 s on 8 vCPUs (Intel Xeon).", "r²SCAN single points in our DFT code, with a search for lower electronic states and Berry phases (96 atoms): 801 s on 8 vCPUs (Intel Xeon).", "PBEsol single points in our DFT code, with a search for lower electronic states and Berry phases (96 atoms): 746 s on 8 vCPUs (Intel Xeon).", "LDA single points in our DFT code, with a search for lower electronic states and Berry phases (96 atoms): 328 s on 8 vCPUs (Intel Xeon)."]}